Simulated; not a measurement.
{"formula": "C7H4EuO5P", "space_group": "Pna2_1", "property": "magnetic ground state among collinear orders", "method": {"name": "r²SCAN+rVV10", "program": "dft", "known_error": "On compounds whose moments are Eu's in our tests, it told rightly whether a magnet has a net moment or is an antiferromagnet in 40 of 65, gave a net moment to 25 of the 51 antiferromagnets, and gave moments to all 6 that have no magnetic order. Its competing phases and elements may have used any of our builds. Put on one zero, their energies agreed within 0.13 meV per atom in nine of ten, but about one magnetic run in fifty ended in another state."}, "notes": ["The moments are spins alone, and a site's is that within a sphere whose radius is about 0.4 of its atom's shortest bond.", "r²SCAN puts Eu's filled 4f levels too high, which narrows the gap of a compound of divalent Eu or closes it, and its volume can be 5% too small. It also binds trivalent Eu too weakly, by about 0.6 eV for each Eu atom beyond its usual error, in our test against measurement.", "Beside the open 4f shell of trivalent Ce, Eu or Yb, the gap in r²SCAN+rVV10 usually opens at the 4f levels, and was 4 to 8 times too narrow in our tests on five oxides."], "caution": "Some of these results are doubtful; see the notes after them.", "structure": {"cell": {"a": 20.193, "b": 5.594, "c": 7.064}, "sites": [["Eu", "4a", 0.0263, 0.141, -0.0171], ["H", "4a", 0.1483, 0.8923, 0.3987], ["H", "4a", 0.1822, 0.6176, 0.5632], ["H", "4a", 0.1964, 0.0455, 0.0535], ["H", "4a", 0.2307, 0.3191, 0.9041], ["C", "4a", 0.133, 0.6368, 0.9793], ["C", "4a", 0.1573, 0.2606, 0.4815], ["C", "4a", 0.1822, 0.0341, 0.4384], ["C", "4a", 0.2013, 0.4442, 0.524], ["C", "4a", 0.2062, 0.677, 0.9812], ["C", "4a", 0.2309, 0.9036, 0.0206], ["C", "4a", 0.2502, 0.4922, 0.9412], ["P", "4a", 0.0692, 0.3024, 0.4832], ["O", "4a", 0.0414, 0.1598, 0.6525], ["O", "4a", 0.042, 0.1679, 0.3095], ["O", "4a", 0.0537, 0.5671, 0.4877], ["O", "4a", 0.1115, 0.4251, 0.9692], ["O", "4a", 0.0968, 0.8197, 0.9884]], "relaxed_in": "r²SCAN+rVV10", "starting_structure": "a measured one from the Crystallography Open Database"}, "values": {"magnetic_order": "ferromagnetic", "kind_of_order_is_decided_in_this_method": false, "net_moment_μB_per_formula_unit": 6.0, "magnetisation_T": 0.35, "site_moments_μB": {"Eu": 5.94}, "list_of_orders": [{"order": "parallel spins", "energy_meV_per_magnetic_atom": 0}, {"order": "spins opposed in none of the Eu–Eu pairs at 4.01 Å, none at 7.06 Å and all at 10.10 Å", "energy_meV_per_magnetic_atom": 0.1}, {"order": "spins opposed in half of the Eu–Eu pairs at 4.01 Å, none at 7.06 Å and half at 10.10 Å", "energy_meV_per_magnetic_atom": 0.1}, {"order": "spins opposed in all of the Eu–Eu pairs at 4.01 Å, none at 7.06 Å and all at 10.10 Å", "energy_meV_per_magnetic_atom": 0.1}]}, "ground_state": {"method": "r²SCAN+rVV10", "program": "dft", "energy_above_hull_meV_per_atom": 197}, "notes_on_the_results": {"notes": ["By their coarse meshes of k-points, the list's energies can be several meV off.", "The lowest orders that were compared lie within 1 meV per magnetic atom of each other, so in this method the crystal would order only below about 10 K, if at all, unless other pairs of spins couple more strongly.", "The crystal's relaxation moved far from the starting structure.", "Its Eu has a moment of about 6 μB, which marks it as trivalent, or nearly so. The real trivalent ion has no moment in its ground state, since its orbital moment, which is left out here, cancels its spin. r²SCAN+rVV10 also puts its one empty majority-spin 4f level at or just above the Fermi level, which closes any real gap or makes it far too narrow.", "The magnetic order is undecided, since the lowest states are too close to rank with confidence. One of them has opposed spins and no net moment, and the values are for another.", "This is the lowest state found from 11 collinear starts. The list's distances and energies, per Eu, are from rougher runs with fewer k-points, on the structure relaxed from parallel spins. With the full k-points, and relaxed only where that promised a gain, the best other state lies 0.1 meV per Eu higher. The list leaves out further states, from +0.1 up."]}}